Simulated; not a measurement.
{"formula": "AuTi3N2", "space_group": "P6_3/mmc", "property": "orbital make-up of the electronic states", "method": {"name": "r²SCAN, with Löwdin's projections of the states", "program": "our DFT code", "known_error": "In our tests on 61 crystals, our DFT code and VASP agreed within 0.05 eV on a centre and 1 point on a share nine times in ten, but another choice of orbitals often changes a share by 10 to 60% of itself, and typically moves a centre by 0.1 eV, or by 0.3 for an early metal's d and 0.7 for a metal's p."}, "notes": ["Our DFT code projects the states on free atoms' orbitals, made orthogonal by Löwdin's method, and our own script averages over energy, so counts and shares are approximate.", "A shell's centre is the mean energy of the middle 80% of its filled states, over all its element's atoms, and its marks are the means around their 10% and 90% points. Its count includes its share of the bonds, so a formally empty shell has one too.", "What a shell has below the lowest energy that is counted, as in the 2s bands of N, O and F, is left out, so its count can be short.", "Energies are from the Fermi level, and states are counted down to −12 eV. A shell may have gaps between its marks, so its centre is a mean and needn't be a level. Weight in a distant band can pull a mark far out, and the centre too.", "Densities of states are of both spins, and are converged to about 5%, except beside narrow peaks and in dips. Those at the Fermi level are averaged over about 0.1 eV, so beside a steep edge they take in its tail.", "The rest of the states lies in shells that aren't named, such as most elements' outer s, or in no orbital, as between the atoms. Most metals' empty p shells aren't projected on, so their neighbours' counts and shares take in part of that weight.", "These states are calculated without spin–orbit coupling, which would split Au 5d."], "values": {"filled_shells": {"Au 5d": {"electrons_per_atom": 9.6, "centre_eV": -4.93, "lower_mark_eV": -6.2, "upper_mark_eV": -3.3}, "Ti 3d": {"electrons_per_atom": 2.6, "centre_eV": -3.16, "lower_mark_eV": -6.5, "upper_mark_eV": -0.4}, "N 2p": {"electrons_per_atom": 4.2, "centre_eV": -5.73, "lower_mark_eV": -7.2, "upper_mark_eV": -4.6}}, "states_at_the_fermi_level_per_eV_per_atom": 0.64, "mean_states_per_eV_per_atom_in_ranges_from_the_fermi_level": {"−1.5 to 0 eV": 0.49, "−0.3 to 0 eV": 0.47, "0 to 0.3 eV": 0.66, "0 to 1.5 eV": 0.71}, "shares_at_the_fermi_level_percent": {"Ti 3d": 76, "N 2p": 7, "Au 5d": 6, "the rest": 11}, "states_at_the_fermi_level_per_eV_per_atom_of_its_element": {"Au 5d": 0.24, "Ti 3d": 0.96, "N 2p": 0.13}}, "structure": {"cell": {"a": 3.04, "c": 18.123}, "sites": [["Au", "2b", 0, 0, 0.25], ["Ti", "2a", 0, 0, 0], ["Ti", "4f", "1/3", "2/3", 0.1271], ["N", "4f", "1/3", "2/3", 0.5689]], "relaxed_in": "r²SCAN", "starting_structure": "a calculated one from the Open Quantum Materials Database"}, "ground_state": {"method": "r²SCAN", "program": "our DFT code", "energy_above_hull_meV_per_atom": 45, "magnetic_order": "none"}, "repeats": [{"of": "the analysis of the shells", "report": ["Our own script projected VASP's r²SCAN states of our DFT code's structure on free atoms' orbitals, made orthogonal by Löwdin's method, so counts and shares are approximate.", "Filled states per atom, of the shells that this analysis covers, with their centre, and in brackets their mean energies around the 10% and the 90% mark: Au 5d, 9.6 electrons at −4.94 eV (−6.18 to −3.30); Ti 3d, 2.6 electrons at −3.14 eV (−6.49 to −0.41); N 2p, 4.2 electrons at −5.73 eV (−7.17 to −4.63).", "Energies are from the Fermi level, and states are counted down to −12 eV. A shell may have gaps between its marks, and a little weight in a distant band can pull either one far out."]}, {"of": "the analysis of the Fermi level", "report": ["Our own script projected VASP's r²SCAN states of our DFT code's structure on free atoms' orbitals, made orthogonal by Löwdin's method, so counts and shares are approximate.", "States at the Fermi level, per eV and per atom of each element: Au 5d 0.228, Ti 3d 0.938 and N 2p 0.123. So the states there are 6% Au 5d, 76% Ti 3d, 7% N 2p and 11% in other orbitals.", "All the states, of both spins, per eV and atom: 0.617 at the Fermi level. Below it they average 0.472 over 0.3 eV and 0.487 over 1.5 eV, and above it 0.659 and 0.708.", "Within 1.5 eV of the Fermi level, and averaged over about 0.1 eV, that density is highest (0.89) at +0.65 eV. It is lowest (0.25) at −0.35 eV."]}], "notes_on_the_results": {"notes": ["Within 1.5 eV of the Fermi level the density of states, per eV and atom and averaged over about 0.1 eV, is highest (0.89) at +0.65 eV. Within 1.5 eV of the Fermi level it is lowest (0.24) at −0.35 eV."]}, "run_times": {"this_property": ["Our DFT code, r²SCAN single point with density of states (12 atoms, 507 k-points, 2,500-point k-mesh for the density of states): 14 s on 16 vCPUs (AMD EPYC)."]}}